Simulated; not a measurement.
{"formula": "ScPt", "space_group": "Pm-3m", "property": "relaxed structure and ground state", "method": {"name": "r²SCANh", "program": "dft", "in_general": "The crystal is relaxed with density functional theory in a plane-wave PAW code, using r²SCANh, a hybrid of r²SCAN with a tenth of exact exchange, with spin. DFT starts from a learned potential's guess (PET-MAD or PET-OMat) where that lies near the starting structure, and from the starting structure too where the guess goes far. A few collinear magnetic orders are tried wherever a moment survives, and the relaxation keeps the starting symmetry unless such an order lowers it. All this is at 0 K, for perfectly ordered crystals, without zero-point energy, spin–orbit coupling, a Hubbard U or long-range dispersion forces. Here r²SCAN relaxes each crystal first and searches its magnetic orders. r²SCANh then relaxes it again on a coarser k-mesh, and its energy is corrected to the usual mesh by the change that r²SCAN shows between the two. That leaves an error of about 2 meV per atom in an insulator, and up to 20 in a metal. Where both functionals give a crystal no moments and a gap of over 0.15 eV, and r²SCAN shows that the coarser mesh displaces its structure, that is corrected in the same way."}, "notes": ["r²SCANh began from r²SCAN's result, and ran on a coarser k-mesh. Its energy is corrected to the usual mesh by the change that r²SCAN shows between the two, which in a metal leaves it uncertain by 5 to 20 meV per atom."], "values": {"volume_Å3_per_atom": 17.66, "density_g_per_cm3": 11.29, "formation_energy_eV_per_atom": -1.352, "band_gap_eV": 0.0, "magnetic_order": "none"}, "structure": {"cell": {"a": 3.281}, "sites": [["Sc", "1a", 0, 0, 0], ["Pt", "1b", 0.5, 0.5, 0.5]], "relaxed_in": "r²SCANh", "starting_structure": "a measured one from the Crystallography Open Database", "before_relaxation": {"space_group": "Pm-3m", "cell": {"a": 3.268}, "sites": [["Sc", "1a", 0, 0, 0], ["Pt", "1b", 0.5, 0.5, 0.5]]}}, "measured": ["Measured at an unlisted temperature: a = 3.268 Å (Physical Review, Section A 137, 119, 1965; COD 1523662). The relaxed volume is 1.2% larger."], "notes_on_the_results": {"notes": ["Relaxed ScPt: space group Pm-3m, 2 atoms in the primitive cell, 17.66 Å³ per atom, 11.29 g/cm³", "Neighbours: Sc has 8 Pt at 2.84 Å and 6 Sc at 3.28 Å. Pt has 8 Sc at 2.84 Å and 6 Pt at 3.28 Å.", "Formation energy: −1.352 eV per atom, from hcp Sc (space group P6_3/mmc, ferromagnetic in the lowest state that our search found in r²SCANh, unlike the real metal; the moments lower it by about 75 meV per atom) and fcc Pt (space group Fm-3m, ferromagnetic in the lowest state that our search found in r²SCANh, unlike the real metal).", "Magnetism: no moments. No lower state with moments came from a search in r²SCAN, or from a start with high spins in r²SCANh.", "r²SCAN had relaxed the crystal to 17.72 Å³ per atom.", "Band gap (r²SCANh): none, so it is a metal."]}, "run_times": {"this_calculation": ["r²SCAN single point, 6 runs (2 atoms): from 3 s (1,372 k-points) to 6 s (1,458 k-points, spin-polarised, light settings) on 4 vCPUs (Intel Xeon), summing to 29 s.", "r²SCAN relaxation, 2 runs (2 atoms, 4 steps): 7 s (2,916 k-points) and 10 s (5,488 k-points) on 4 vCPUs (Intel Xeon).", "r²SCANh single point, 3 runs (2 atoms, 1,372 k-points): from 21 s to 79 s (spin-polarised) on 16 vCPUs, summing to 2.4 min.", "r²SCANh relaxation (2 atoms, 1,372 k-points, 4 steps): 69 s on 16 vCPUs (AMD EPYC).", "Together these used 59 vCPU-minutes."]}}